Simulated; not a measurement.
{"material": "amorphous SiO₂/largely crystalline HfO₂ with an oxide layer of 75% Zr and 25% Y", "family": "dipole layers between amorphous silica and largely crystalline hafnia", "design": {"dopant": "Y", "codopant": "Zr", "share": 75}, "added_cations_1e14_per_cm2": {"Y": 1.81, "Zr": 5.44}, "method": "Learned potentials made this structure. NEP89 quenched the two films, and PET-MAD relaxed them, and then, with every mass set to 25 u, melted the middle of the stack at 5000 K, held it at 3200 K for 4.5 ps, cooled it to 1400 K in 9 ps and then to 100 K, and relaxed it. r²SCAN at 500 eV (PAW, Γ point, dipole correction) then relaxed it for up to 12 steps, towards 0.12 eV/Å. Atoms tagged 0 stayed where the potentials put them, and those tagged 2 moved as one body. The undoped stacks' and crystalline oxides' values were calculated beforehand in the DFT code, with the same PAW files. A threshold shift is the vacuum step of a blank, which is the same stack with a layer of HfO₂, less this stack's.", "check_against_measurements": "This method missed its check: for six elements, differences between mean shifts were 0.32 V off, where 0.25 was allowed and predicting no change gives 0.44. That supports a large change's direction, and not its size. The other quantities are unchecked. Measured with Y alone, in other stacks: −0.14 V for 0.1 nm of its oxide, and −0.22 V for 0.7 nm (Zheng et al., IEEE Transactions on Electron Devices, 2022). No measured shift was compared for Zr.", "limits": "There is no silicon channel, gate metal or fixed charge, and the layer was put at the interface by hand. The potentials have no explicit long-range electrostatics. PET-MAD's energies favour large dipoles more than r²SCAN's do, so it probably exaggerates differences between layers. The slab's free faces can set its gap. The melt's height is fixed by an assumed volume for each oxide, which the added thickness mostly repeats.", "note": "This is one small glass. Its step scatters from glass to glass by 0.6 to 1.2 V, depending on the layer, so only the mean of many is a prediction. A state's shares are as the DFT code divides it among the atoms, and another division would give other shares.", "zero_of_the_shifts": "The blank only adds HfO₂ to HfO₂, which should shift nothing, yet its vacuum step lies 0.26 ± 0.05 V from that of the stack with no layer, for an unknown cause. So the zero of these shifts is unsure by about that much, and those from the blank were mostly more negative than the measured ones. This layer's mean shift is negative from the blank and positive from the stack with no layer, so the calculation doesn't show which way it moves a threshold.", "threshold_shift_of_all_cells_V": {"mean": -0.12, "standard_error": 0.061, "cells": 127, "mean_from_the_stack_with_no_layer": 0.141}, "r2SCAN": {"vacuum_step_hafnia_less_silica_eV": -1.525, "slab_gap_eV": 3.962, "highest_filled_state_shares": {"O": 0.95, "Si": 0.03, "Hf": 0.0, "Zr": 0.0, "Y": 0.01}, "lowest_empty_state_shares": {"O": 0.4, "Si": 0.01, "Hf": 0.24, "Zr": 0.35, "Y": 0.0}, "threshold_shift_V": -0.101, "largest_force_left_eV_per_angstrom": 0.108, "dopants": {"Y": {"effective_coordination_number": 5.76, "oxygen_bond_angstrom": 2.293, "share_of_its_oxygens_on_Si": 0.64, "share_of_its_oxygens_on_Hf": 0.09}, "Zr": {"effective_coordination_number": 5.19, "oxygen_bond_angstrom": 2.079, "share_of_its_oxygens_on_Si": 0.36, "share_of_its_oxygens_on_Hf": 0.48}}, "Si_O_Si_bridges": 42, "oxygens_on_one_Si": 12, "O_O_bonds": 0}, "structure_from_the_learned_potentials": {"cell_angstrom": [10.5, 10.5, 29.0], "elements": "O Si O O O O O O O O O O O Si Si Si O O Si Si O O O O Si Si O Si Si O Si O Si O O O O Si O Si Si O O O Si O O O O O Si O O O O O O O Si O Si O Si O O Si Si Si Si O O O O Hf O O O Hf O O O Hf O O Hf O O Hf Hf O O Hf O O O O Hf O O O O Hf Hf O Hf O Hf Hf O Hf O O O Hf O O Hf O O Hf O O O Hf Hf O Hf O O O O Hf Hf O O Hf O O O O O Hf O O O Zr Zr O O O O Zr O O Zr Y O Y O O O O O Zr Zr O O", "tags": "10011000111011110011001000001110011011000111110101101001111000011100110012112122211122112221111112212122222121121222112122112111221221122111222111111111111111111111111", "positions_angstrom": [[5.104, 10.416, 12.769], [8.002, 7.991, 5.921], [7.133, 3.147, 7.292], [7.879, 6.513, 9.349], [3.394, 8.014, 9.799], [8.863, 3.274, 5.384], [6.727, 7.056, 5.534], [1.797, 2.548, 8.37], [8.749, 8.172, 12.559], [2.698, 5.703, 10.904], [6.693, 4.269, 10.097], [3.029, 1.208, 6.456], [10.471, 9.956, 11.644], [6.063, 0.24, 11.52], [10.007, 4.251, 11.372], [2.531, 4.342, 11.808], [7.755, 9.486, 5.259], [6.931, 1.698, 5.035], [7.286, 3.42, 15.104], [1.393, 7.563, 14.958], [6.109, 5.636, 7.667], [7.339, 0.576, 7.395], [10.395, 3.99, 9.8], [2.779, 5.827, 8.272], [5.842, 5.8, 6.08], [6.678, 1.872, 8.162], [9.803, 2.257, 7.839], [6.895, 0.259, 5.836], [3.766, 9.575, 9.582], [8.725, 6.513, 14.408], [9.615, 6.838, 13.069], [10.271, 7.116, 8.052], [10.006, 3.238, 6.521], [2.39, 10.303, 10.066], [6.193, 1.948, 11.678], [5.298, 10.439, 5.838], [6.063, 9.795, 15.18], [7.264, 2.926, 10.812], [10.113, 4.796, 6.967], [2.876, 5.554, 6.672], [8.895, 7.682, 8.71], [7.42, 1.88, 9.578], [8.652, 3.299, 11.582], [5.157, 10.181, 10.27], [9.008, 9.332, 11.384], [2.072, 0.787, 12.441], [8.03, 8.326, 7.505], [8.655, 2.753, 14.514], [1.516, 6.285, 6.088], [2.095, 4.3, 18.273], [1.258, 0.387, 11.135], [4.183, 9.732, 8.004], [7.604, 10.18, 11.528], [0.881, 2.665, 5.872], [4.234, 6.1, 5.949], [9.135, 8.71, 9.904], [2.915, 6.959, 14.792], [0.389, 6.931, 16.108], [3.488, 6.402, 9.664], [3.01, 3.944, 6.479], [10.464, 6.344, 6.628], [6.355, 4.455, 5.264], [4.367, 0.51, 7.042], [9.092, 2.006, 18.042], [0.391, 1.486, 10.28], [6.491, 5.656, 9.24], [2.219, 2.569, 6.791], [7.271, 3.165, 5.679], [0.343, 2.566, 9.097], [5.094, 6.186, 9.866], [9.401, 7.14, 5.622], [5.075, 1.674, 7.944], [7.688, 7.707, 16.534], [9.178, 10.129, 23.537], [5.875, 4.703, 18.201], [5.606, 7.26, 14.305], [5.677, 8.666, 22.144], [9.254, 5.861, 19.918], [2.178, 0.889, 21.957], [2.178, 3.414, 22.146], [7.428, 0.923, 23.913], [7.453, 8.586, 18.583], [3.328, 4.483, 13.266], [1.497, 1.647, 18.172], [7.427, 7.547, 22.434], [3.926, 6.173, 23.905], [6.14, 10.147, 18.046], [4.083, 3.626, 18.022], [2.178, 10.131, 23.539], [3.929, 8.981, 23.965], [9.176, 0.883, 21.954], [5.696, 0.789, 19.825], [7.543, 4.751, 20.014], [7.454, 10.016, 20.105], [2.155, 7.24, 18.407], [7.473, 7.3, 20.24], [7.46, 3.44, 18.476], [3.928, 0.923, 23.909], [2.178, 8.664, 22.146], [9.251, 7.183, 18.351], [5.678, 6.14, 21.952], [2.249, 5.798, 19.842], [3.928, 2.298, 22.438], [9.178, 3.409, 22.149], [5.678, 4.882, 23.534], [7.425, 3.733, 23.964], [3.926, 7.55, 22.436], [0.411, 3.274, 18.676], [7.427, 8.981, 23.961], [3.805, 8.48, 18.457], [3.68, 0.772, 14.91], [0.429, 3.73, 23.964], [7.505, 2.081, 20.205], [5.679, 10.132, 23.537], [9.179, 8.66, 22.146], [0.425, 6.171, 23.914], [9.149, 0.649, 19.788], [3.981, 10.003, 19.744], [9.181, 6.133, 21.953], [2.192, 0.679, 19.805], [2.172, 6.138, 21.955], [3.928, 3.732, 23.964], [0.4, 7.288, 20.323], [0.411, 8.541, 18.729], [0.427, 7.544, 22.439], [4.002, 4.766, 19.83], [5.689, 5.985, 19.806], [5.628, 7.503, 18.411], [0.428, 8.98, 23.965], [7.427, 6.174, 23.905], [5.784, 2.194, 18.332], [2.177, 4.882, 23.537], [7.426, 2.296, 22.439], [3.915, 7.238, 20.309], [0.451, 4.733, 20.161], [0.428, 2.295, 22.438], [5.678, 3.415, 22.143], [0.316, 2.067, 20.314], [4.081, 4.612, 16.292], [0.419, 10.005, 20.13], [5.68, 0.889, 21.957], [9.178, 4.881, 23.538], [0.426, 0.921, 23.909], [6.848, 2.046, 15.972], [3.986, 9.429, 16.677], [9.08, 1.205, 15.762], [9.034, 6.151, 16.487], [7.768, 4.478, 16.274], [0.922, 4.079, 12.164], [9.23, 9.726, 18.214], [9.393, 4.644, 18.122], [2.172, 0.47, 16.363], [6.07, 4.039, 14.251], [0.507, 1.319, 15.705], [5.339, 0.716, 16.5], [4.081, 9.027, 14.444], [3.86, 1.96, 20.243], [3.84, 1.87, 12.89], [3.213, 3.051, 11.192], [0.61, 7.24, 13.529], [3.693, 1.767, 17.152], [9.535, 5.748, 11.872], [1.965, 9.737, 18.14], [7.387, 8.428, 14.69], [4.49, 5.457, 14.606], [8.698, 9.986, 14.965], [1.72, 9.148, 15.193]]}, "structure_after_r2SCAN": {"cell_angstrom": [10.5, 10.5, 29.0], "elements": "O Si O O O O O O O O O O O Si Si Si O O Si Si O O O O Si Si O Si Si O Si O Si O O O O Si O Si Si O O O Si O O O O O Si O O O O O O O Si O Si O Si O O Si Si Si Si O O O O Hf O O O Hf O O O Hf O O Hf O O Hf Hf O O Hf O O O O Hf O O O O Hf Hf O Hf O Hf Hf O Hf O O O Hf O O Hf O O Hf O O O Hf Hf O Hf O O O O Hf Hf O O Hf O O O O O Hf O O O Zr Zr O O O O Zr O O Zr Y O Y O O O O O Zr Zr O O", "tags": "10011000111011110011001000001110011011000111110101101001111000011100110012112122211122112221111112212122222121121222112122112111221221122111222111111111111111111111111", "positions_angstrom": [[5.089, 10.418, 12.679], [8.002, 7.991, 5.921], [7.133, 3.147, 7.292], [7.858, 6.552, 9.37], [3.442, 8.011, 9.814], [8.863, 3.274, 5.384], [6.727, 7.056, 5.534], [1.797, 2.548, 8.37], [8.74, 8.184, 12.477], [2.661, 5.717, 10.895], [6.734, 4.274, 10.064], [3.029, 1.208, 6.456], [10.477, 9.971, 11.632], [6.075, 0.263, 11.468], [10.007, 4.249, 11.335], [2.503, 4.333, 11.758], [7.755, 9.486, 5.259], [6.931, 1.698, 5.035], [7.333, 3.46, 14.94], [1.422, 7.567, 14.807], [6.109, 5.636, 7.667], [7.339, 0.576, 7.395], [10.406, 3.986, 9.774], [2.779, 5.827, 8.272], [5.842, 5.8, 6.08], [6.678, 1.872, 8.162], [9.803, 2.257, 7.839], [6.895, 0.259, 5.836], [3.781, 9.576, 9.575], [8.742, 6.498, 14.281], [9.622, 6.85, 12.956], [10.271, 7.116, 8.052], [10.006, 3.238, 6.521], [2.402, 10.289, 10.069], [6.189, 1.969, 11.649], [5.298, 10.439, 5.838], [6.081, 9.809, 15.022], [7.274, 2.935, 10.791], [10.113, 4.796, 6.967], [2.876, 5.554, 6.672], [8.895, 7.682, 8.71], [7.43, 1.874, 9.571], [8.664, 3.292, 11.555], [5.192, 10.197, 10.21], [9.019, 9.366, 11.338], [2.086, 0.783, 12.431], [8.03, 8.326, 7.505], [8.738, 2.832, 14.386], [1.516, 6.285, 6.088], [2.163, 4.332, 18.125], [1.27, 0.395, 11.126], [4.183, 9.732, 8.004], [7.621, 10.214, 11.496], [0.881, 2.665, 5.872], [4.234, 6.1, 5.949], [9.161, 8.752, 9.86], [2.937, 6.959, 14.609], [0.432, 6.905, 15.945], [3.48, 6.395, 9.665], [3.01, 3.944, 6.479], [10.464, 6.344, 6.628], [6.355, 4.455, 5.264], [4.367, 0.51, 7.042], [9.126, 2.069, 17.841], [0.399, 1.484, 10.27], [6.489, 5.667, 9.235], [2.219, 2.569, 6.791], [7.271, 3.165, 5.679], [0.347, 2.56, 9.087], [5.077, 6.132, 9.886], [9.401, 7.14, 5.622], [5.075, 1.674, 7.944], [7.725, 7.74, 16.378], [9.231, 10.211, 23.348], [5.915, 4.758, 18.051], [5.63, 7.278, 14.165], [5.731, 8.747, 21.954], [9.312, 5.938, 19.741], [2.231, 0.97, 21.768], [2.232, 3.496, 21.956], [7.482, 1.004, 23.724], [7.5, 8.652, 18.402], [3.349, 4.423, 13.187], [1.489, 1.685, 17.982], [7.48, 7.629, 22.244], [3.98, 6.255, 23.715], [6.174, 10.192, 17.879], [4.144, 3.648, 17.897], [2.232, 10.212, 23.349], [3.982, 9.063, 23.775], [9.229, 0.965, 21.765], [5.757, 0.852, 19.636], [7.598, 4.838, 19.841], [7.512, 10.094, 19.922], [2.209, 7.3, 18.222], [7.533, 7.381, 20.056], [7.511, 3.523, 18.307], [3.982, 1.005, 23.719], [2.232, 8.746, 21.957], [9.315, 7.257, 18.174], [5.732, 6.222, 21.763], [2.302, 5.863, 19.659], [3.981, 2.38, 22.248], [9.231, 3.49, 21.959], [5.731, 4.964, 23.344], [7.478, 3.815, 23.774], [3.98, 7.631, 22.246], [0.463, 3.351, 18.494], [7.48, 9.063, 23.771], [3.857, 8.55, 18.3], [3.728, 0.829, 14.797], [0.483, 3.812, 23.774], [7.564, 2.161, 20.025], [5.732, 10.214, 23.348], [9.233, 8.742, 21.956], [0.479, 6.253, 23.724], [9.203, 0.724, 19.599], [4.041, 10.085, 19.584], [9.235, 6.214, 21.763], [2.247, 0.764, 19.614], [2.226, 6.219, 21.765], [3.982, 3.814, 23.774], [0.453, 7.369, 20.14], [0.458, 8.615, 18.56], [0.481, 7.625, 22.249], [4.055, 4.846, 19.669], [5.746, 6.052, 19.628], [5.68, 7.566, 18.238], [0.482, 9.062, 23.776], [7.481, 6.256, 23.716], [5.863, 2.249, 18.14], [2.231, 4.963, 23.347], [7.48, 2.378, 22.25], [3.962, 7.316, 20.125], [0.505, 4.81, 19.981], [0.482, 2.377, 22.248], [5.731, 3.497, 21.954], [0.371, 2.152, 20.131], [4.149, 4.592, 16.136], [0.465, 10.083, 19.953], [5.734, 0.971, 21.767], [9.231, 4.962, 23.348], [0.479, 1.002, 23.72], [6.854, 2.064, 15.726], [4.018, 9.46, 16.513], [9.131, 1.253, 15.608], [9.069, 6.184, 16.336], [7.784, 4.488, 16.157], [0.904, 4.078, 12.156], [9.284, 9.8, 18.031], [9.442, 4.708, 17.962], [2.21, 0.503, 16.219], [6.152, 4.115, 14.064], [0.553, 1.335, 15.522], [5.369, 0.752, 16.321], [4.098, 9.034, 14.3], [3.908, 2.06, 20.039], [3.85, 1.907, 12.793], [3.144, 3.047, 11.087], [0.616, 7.28, 13.383], [3.726, 1.757, 17.071], [9.541, 5.766, 11.762], [2.036, 9.798, 18.008], [7.41, 8.463, 14.539], [4.534, 5.471, 14.463], [8.711, 10.021, 14.838], [1.744, 9.145, 15.079]]}, "run_times": ["melt and quench of 2 cells with the learned potential PET-MAD, 64 runs (167 atoms): 2,131 to 6,857 s each on 4 vCPUs (AMD EPYC, Intel Xeon).", "r²SCAN relaxation, 127 runs (167 atoms): 118 to 1,053 s each on 16 vCPUs (AMD EPYC, Intel Xeon).", "HSE06 single point, 4 runs (167 atoms): 379 to 1,100 s each on 16 vCPUs (AMD EPYC)."]}